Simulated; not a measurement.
{"formula": "AgCr(SeO3)2", "space_group": "Pna2_1", "property": "Bader charges", "method": {"name": "r²SCAN+U (U = 1 eV on Cr), with Bader's analysis of the density", "program": "our DFT code", "known_error": "In our tests on over 100 crystals, our DFT code's and VASP's mean charges of an element differed by 0.01 e in the median, and by about 0.3 e at most, in perchlorates, where our DFT code's match a calculation with all the electrons."}, "notes": ["A Bader charge is not an oxidation state: in a salt it's usually smaller, and in an alloy it also counts how the atoms share the space.", "Our own script averages the atoms' charges, and gives any maximum of the density on a bond between two like atoms of a non-metal or metalloid to those atoms.", "The remaining notes are on the crystal's structure and ground state.", "In our tests on oxides, the gap in r²SCAN with a U missed measured ones by 0.5 eV on average, and was about as often too wide as too narrow.", "r²SCAN+U can choose the wrong magnetic order, or give one to a crystal that really has none."], "caution": "The crystal's structure or ground state is in some doubt; see the notes after the results.", "values": {"mean_charges_e": {"Ag": 0.72, "Cr": 1.93, "Se": 2.06, "O": -1.13}, "mean_basin_volumes_Å3": {"Ag": 18.2, "Cr": 7.7, "Se": 13.8, "O": 14.0}}, "structure": {"cell": {"a": 13.837, "b": 5.229, "c": 7.608}, "sites": [["Ag", "4a", 0.1204, 0.1225, 0], ["Cr", "4a", 0.126, 0.792, 0.4876], ["Se", "4a", 0.0296, 0.305, 0.6732], ["Se", "4a", 0.2197, 0.2737, 0.3044], ["O", "4a", 0.0122, 0.5817, 0.5578], ["O", "4a", 0.0379, 0.0922, 0.5017], ["O", "4a", 0.0866, 0.7577, 0.2348], ["O", "4a", 0.1647, 0.8361, 0.7392], ["O", "4a", 0.2132, 0.4893, 0.4759], ["O", "4a", 0.2386, -0.0021, 0.4162]], "relaxed_in": "r²SCAN+U (U = 1 eV on Cr)", "starting_structure": "a guess, made by putting other elements into another crystal's structure, and relaxing or resizing it with learned potentials"}, "ground_state": {"method": "r²SCAN+U", "program": "our DFT code", "energy_above_hull_meV_per_atom": 0, "magnetic_order": "antiferromagnetic", "kind_of_order_is_decided_in_this_method": false}, "notes_on_the_results": {"notes": ["The remaining notes are on the crystal's structure and ground state.", "The magnetic order is undecided, since the lowest states are too close to rank with confidence.", "The gap depends on the order: in r²SCAN+U and on the same k-points, another state, with a net moment of 3.0 μB per formula unit, has a gap that is 0.31 eV narrower."]}, "run_times": {"this_property": ["Our DFT code, r²SCAN+U single point with Bader charges (40 atoms, 80 k-points, spin-polarised): 2.9 min on 16 vCPUs (AMD EPYC)."]}}